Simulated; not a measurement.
{"material": "amorphous Si₄₉Al₂₆B₂₅ oxide", "nominal_atomic_percent": {"Al": 9.47, "B": 9.11, "O": 63.57, "Si": 17.85}, "how_its_cells_were_made": "The learned potential PET-MAD-S 1.6 cooled 6 melts of about 99 atoms (starting temperature 4000 to 4500 K) at 110 to 120 K/ps, with its pressure corrected to DFT's, to 45% of their starting temperature, and then to 300 K in a few ps. VASP, in r²SCAN+rVV10 without spin, then relaxed each glass's atoms and volume at 0 K. Springs kept the hot anions from pairing. So fast a quench leaves more disorder than a real glass has, and the composition may really crystallise or unmix.", "cell": "Number 5 of 6. One cell's values scatter about the glass's.", "atoms_in_the_cell": {"Al": 9, "B": 9, "O": 63, "Si": 18}, "structure": {"method": "A learned potential's quench, last relaxed in r²SCAN+rVV10 by our DFT code.", "cubic_cell_side_angstrom": 11.157, "positions_angstrom": {"Al": [[5.34, 1.33, 4.21], [1.04, 10.31, 5.96], [9.54, 10.88, 1.43], [3.3, 10.36, 4.68], [6.5, 1.95, 8.86], [6.37, 10.47, 8.65], [3.05, 1.86, 6.33], [7.21, 5.94, 6.15], [6.13, 6.59, 3.93]], "B": [[2.79, 5.34, 1.05], [7.14, 0.8, 6.22], [8.22, 4.37, 0.63], [6.92, 6.24, 10.89], [3.7, 3.14, 0.94], [1.14, 8.38, 3.89], [9.95, 4.84, 6.23], [9.72, 7.25, 6.7], [2.57, 0.89, 8.87]], "O": [[1.78, 3.04, 6.48], [6.65, 5.71, 7.73], [10.94, 8.27, 4.03], [10.49, 1.62, 10.22], [10.53, 10.44, 5.54], [5.88, 9.26, 7.59], [6.01, 5.51, 10.22], [7.95, 2.16, 9.72], [0.35, 2.67, 2.53], [4.26, 2.22, 5.17], [3.45, 1.36, 7.98], [0.67, 8.56, 9.68], [8.27, 9.46, 1.28], [10.2, 1.55, 7.58], [6.95, 0.7, 7.63], [1.34, 9.13, 7.17], [1.88, 7.43, 3.29], [4.12, 7.46, 7.03], [7.31, 3.65, 1.37], [4.48, 9.31, 5.28], [3.72, 8.96, 2.29], [6.21, 9.89, 2.71], [8.95, 2.63, 3.17], [1.95, 6.79, 8.34], [2.93, 0.54, 10.16], [3.68, 4.44, 0.52], [4.51, 2.27, 0.27], [7.21, 7.45, 2.85], [4.17, 0.1, 3.39], [4.71, 10.83, 0.76], [5.74, 3.39, 8.55], [1.24, 0.7, 8.55], [6.34, 7.49, 5.59], [9.3, 3.69, 6.44], [6.42, 1.69, 2.86], [2.94, 2.72, 2.02], [1.74, 9.5, 4.43], [10.68, 10.22, 0.35], [10.28, 0.37, 2.83], [6.23, 0.36, 5.37], [2.62, 5.53, 6.15], [7.34, 9.99, 9.99], [6.88, 5.21, 4.65], [9.12, 5.99, 6.42], [5.53, 0.64, 9.64], [0.07, 5.02, 5.86], [8.61, 9.56, 3.8], [10.7, 1.99, 4.96], [9.18, 8.26, 5.98], [6.81, 7.62, 10.99], [3.15, 6.65, 1.14], [8.55, 1.29, 0.98], [8.01, 5.67, 0.33], [9.35, 3.72, 0.17], [4.49, 6.67, 3.41], [2.36, 0.29, 5.72], [1.61, 4.89, 1.59], [10.65, 7.3, 7.65], [9.31, 8.33, 10.3], [1.85, 4.16, 4.08], [8.28, 1.4, 5.78], [4.06, 5.29, 8.43], [10.19, 10.48, 8.96]], "Si": [[4.72, 10.22, 2.23], [1.67, 3.6, 2.59], [9.65, 2.11, 6.19], [10.39, 1.88, 3.37], [3.2, 6.24, 7.48], [0.9, 7.99, 8.18], [9.83, 9.2, 4.82], [10.54, 9.4, 10.14], [7.89, 8.8, 10.87], [5.62, 4.97, 8.72], [3.35, 7.4, 2.57], [7.7, 2.32, 2.2], [9.1, 2.22, 10.77], [5.22, 8.43, 6.38], [1.59, 4.38, 5.66], [7.53, 8.98, 2.75], [10.83, 0.8, 8.84], [4.39, 0.79, 10.81]]}}, "density": {"method": "The volume that VASP's r²SCAN+rVV10 gave after the learned potential's quench.", "known_error": "It was 4% from the measured density (root mean square) in 45 oxide glasses and dense films.", "g_per_cm3": 2.22}, "thermal_conductivity": {"method": "Calculated by the harmonic theory of Allen and Feldman, in r²SCAN+rVV10 without spin, by our plane-wave PAW DFT code. That relaxed the cell's atoms again at its volume, to 0.003 eV/Å, and found its force constants by perturbation theory, at 500 eV and Γ. They were interpolated to 4×4×4 wavevectors, with the long-ranged forces of the Born charges. A mode's diffusivity sums its couplings to the others by the heat flux, and we gave that sum's delta function a Gaussian's standard deviation of 1.6 meV, which is four spacings of the lower half of the modes. The modes have Bose–Einstein statistics, and the structure is frozen at every temperature. Anharmonicity, the long free paths of sound waves, any electrons' heat and a film's interfaces are left out.", "known_error": "It usually reads low, and it failed its check on films. For about 55 bulk oxide glasses at room temperature, it gave a median 0.8 of the measured value, and 0.65 to 1.1 for eight in ten. About a quarter of those were measured as diffusivities, which we multiplied by our own heat capacities. For 19 oxide and nitride films the median was 0.8 too, but that range was 0.5 to 1.6, and it predicted the changes between one laboratory's films no better than assuming none. In–Zn and In–Ga–Zn oxides read 0.45 to 0.75, and no oxide of Hf or Zr could be checked. Other temperatures are nearly unchecked, and the cold values can be much lower still, as Si₃N₄'s was at 100 K.", "at_300_k_w_per_m_k": 0.794, "along_x_y_and_z_at_300_k_w_per_m_k": [0.823, 0.797, 0.762], "by_temperature_w_per_m_k": {"100 K": 0.393, "150 K": 0.544, "200 K": 0.653, "250 K": 0.733, "300 K": 0.794, "400 K": 0.878, "500 K": 0.932, "600 K": 0.967}}, "dielectric_response": {"method": "Perturbation theory in r²SCAN+rVV10 by our DFT code, on a shifted 2×2×2 mesh, with the ions' part from the harmonic modes at Γ. One soft mode can dominate that part in a cell.", "known_error": "These weren't themselves checked against measurements. In 356 oxide cells both constants were a median 2% above those of a method in VASP, whose static constant erred by about 25% against measured oxides. That one was 1.6 to 1.8 times too high for five of nine films with much La or Zr, and only 0.4 to 0.6 of the four highest measured constants, those of Nb₂O₅, SrTa₂O₆, LaLuO₃ and a bismuth borate.", "electronic_dielectric_constant": 2.21, "static_dielectric_constant": 4.11, "mean_born_charges_e": {"Al": 2.61, "B": 2.19, "O": -1.6, "Si": 3.22}}, "run_times": ["r²SCAN+rVV10 relaxation, perturbation theory with a field and Allen–Feldman sums in our DFT code (99 atoms): 433 s on 16 vCPUs (AMD EPYC)."]}